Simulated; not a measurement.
{"formula": "Hf6CuBi2", "space_group": "P-62m", "property": "orbital make-up of the electronic states", "method": {"name": "r²SCAN, with Löwdin's projections of the states", "program": "our DFT code", "known_error": "In our tests on 61 crystals, our DFT code and VASP agreed within 0.05 eV on a centre and 1 point on a share nine times in ten, but another choice of orbitals often changes a share by 10 to 60% of itself, and typically moves a centre by 0.1 eV, or by 0.3 for an early metal's d and 0.7 for a metal's p."}, "notes": ["Our DFT code projects the states on free atoms' orbitals, made orthogonal by Löwdin's method, and our own script averages over energy, so counts and shares are approximate.", "A shell's centre is the mean energy of the middle 80% of its filled states, over all its element's atoms, and its marks are the means around their 10% and 90% points. Its count includes its share of the bonds, so a formally empty shell has one too.", "Energies are from the Fermi level, and states are counted down to −12 eV, or −17 for Hf 5d, Bi 6s and Bi 6p. A shell may have gaps between its marks, so its centre is a mean and needn't be a level. Weight in a distant band can pull a mark far out, and the centre too.", "Densities of states are of both spins, and are converged to about 5%, except beside narrow peaks and in dips. Those at the Fermi level are averaged over about 0.1 eV, so beside a steep edge they take in its tail.", "The rest of the states lies in shells that aren't named, such as most elements' outer s, or in no orbital, as between the atoms. Most metals' empty p shells aren't projected on, so their neighbours' counts and shares take in part of that weight.", "These states are calculated without spin–orbit coupling, which would split Bi 6p and Hf 5d."], "structure": {"cell": {"a": 7.711, "c": 3.773}, "sites": [["Hf", "3f", 0.3913, 0, 0], ["Hf", "3g", 0.765, 0, 0.5], ["Cu", "1a", 0, 0, 0], ["Bi", "2d", "1/3", "2/3", 0.5]], "relaxed_in": "r²SCAN", "starting_structure": "a calculated one from the Open Quantum Materials Database"}, "values": {"filled_shells": {"Hf 5d": {"electrons_per_atom": 3.1, "centre_eV": -1.81, "lower_mark_eV": -5.0, "upper_mark_eV": -0.4}, "Cu 3d": {"electrons_per_atom": 9.5, "centre_eV": -3.91, "lower_mark_eV": -4.3, "upper_mark_eV": -3.2}, "Bi 6s": {"electrons_per_atom": 1.5, "centre_eV": -12.09, "lower_mark_eV": -12.8, "upper_mark_eV": -9.4}, "Bi 6p": {"electrons_per_atom": 3.6, "centre_eV": -3.85, "lower_mark_eV": -5.7, "upper_mark_eV": -1.7}}, "states_at_the_fermi_level_per_eV_per_atom": 0.63, "mean_states_per_eV_per_atom_in_ranges_from_the_fermi_level": {"−1.5 to 0 eV": 0.89, "−0.3 to 0 eV": 0.68, "0 to 0.3 eV": 0.54, "0 to 1.5 eV": 0.69}, "shares_at_the_fermi_level_percent": {"Hf 5d": 87, "Cu 3d": 5, "Bi 6p": 2, "the rest": 6}, "states_at_the_fermi_level_per_eV_per_atom_of_its_element": {"Hf 5d": 0.82, "Cu 3d": 0.27, "Bi 6s": 0.011, "Bi 6p": 0.059}}, "ground_state": {"method": "r²SCAN", "program": "our DFT code", "energy_above_hull_meV_per_atom": 0, "magnetic_order": "none"}, "notes_on_the_results": {"notes": ["Within 1.5 eV of the Fermi level the density of states, per eV and atom and averaged over about 0.1 eV, is highest (1.61) at −0.80 eV. It stays above half of that from −1.13 to −0.53 eV. Within 1.5 eV of the Fermi level it is lowest (0.31) at +0.65 eV."]}, "run_times": {"this_property": ["Our DFT code, r²SCAN single point with density of states (9 atoms, 360 k-points, 1,700-point k-mesh for the density of states): 41 s on 16 vCPUs (Intel Xeon)."]}}